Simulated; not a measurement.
{"material": "amorphous SiO₂/largely crystalline HfO₂ with an oxide layer of 50% W and 50% Yb, at 10.9×10¹⁴ cations/cm²", "family": "thinner and thicker dipole layers between amorphous silica and largely crystalline hafnia", "design": {"dopant": "Yb", "codopant": "W", "share": 50, "cations": 12}, "added_cations_1e14_per_cm2": {"W": 5.44, "Yb": 5.44}, "method": "Learned potentials made this structure. NEP89 quenched the two films, and PET-MAD relaxed them, and then, with every mass set to 25 u, melted the middle of the stack at 5000 K, held it at 3200 K for 4.5 ps, cooled it to 1400 K in 9 ps and then to 100 K, and relaxed it. r²SCAN in VASP at 420 eV (PAW, Γ point, dipole correction) then relaxed it for up to 12 steps, towards 0.12 eV/Å. Atoms tagged 0 stayed where the potentials put them, and those tagged 2 moved as one body. A threshold shift is the vacuum step of a blank, which is the same stack with a layer of HfO₂, less this stack's. The learned potential is poor for open 4f shells, so it melted Lu in place of Yb, and only the DFT relaxation tells the two apart. There Yb is trivalent, with its 4f electrons held in the core, so their levels are left out of the gap. Our DFT code has no PAW file of Eu, Gd or Yb with 4f in the core, so VASP calculated these cells. The undoped ones are our DFT code's. The blank's layer has as many cations as this one. What HSE06 adds to the blank is taken from a blank with eight. No cell was tested for whether bonds still join the silica to the hafnia.", "check_against_measurements": "At this dose the method failed its check. With La, Al and Y, mean shifts from the blank were 0.37 V off, where predicting no shift gives 0.29, though the three came out in the measured order. From the stack with no layer, which wasn't the check's zero, they were 0.20 V off. The measured values were interpolated or scaled from other doses, and the other elements and quantities are unchecked at this one. No measured shift was compared for W. No measured shift was compared for Yb.", "limits": "There is no silicon channel, gate metal or fixed charge, and the layer was put at the interface by hand. The potentials have no explicit long-range electrostatics. PET-MAD's energies favour large dipoles more than r²SCAN's do, so it probably exaggerates differences between layers. The slab's free faces can set its gap. The melt's height is fixed by an assumed volume for each oxide, which the added thickness mostly repeats.", "note": "This is one small glass. Its step scatters from glass to glass by 0.6 to 1.2 V, depending on the layer, so only the mean of many is a prediction. A state's shares are of its weight inside VASP's PAW spheres, and another division would give other shares.", "zero_of_the_shifts": "The blank only adds HfO₂ to HfO₂, which should shift nothing, yet its vacuum step lies 0.41 ± 0.05 V from that of the stack with no layer, for an unknown cause. So the zero of these shifts is unsure by about that much, and those from the blank were mostly more negative than the measured ones. This layer's mean shift is negative from the blank and positive from the stack with no layer, so the calculation doesn't show which way it moves a threshold.", "threshold_shift_of_all_cells_V": {"mean": -0.281, "standard_error": 0.092, "cells": 128, "mean_from_the_stack_with_no_layer": 0.129}, "r2SCAN": {"vacuum_step_hafnia_less_silica_eV": -1.421, "slab_gap_eV": 1.626, "highest_filled_state_shares": {"Si": 0.0, "O": 0.85, "Hf": 0.01, "W": 0.03, "Yb": 0.12}, "lowest_empty_state_shares": {"Si": 0.01, "O": 0.19, "Hf": 0.01, "W": 0.77, "Yb": 0.02}, "threshold_shift_V": -0.725, "largest_force_left_eV_per_angstrom": 0.244, "dopants": {"W": {"effective_coordination_number": 4.81, "oxygen_bond_angstrom": 1.86, "share_of_its_oxygens_on_Si": 0.21, "share_of_its_oxygens_on_Hf": 0.39}, "Yb": {"effective_coordination_number": 4.98, "oxygen_bond_angstrom": 2.176, "share_of_its_oxygens_on_Si": 0.26, "share_of_its_oxygens_on_Hf": 0.44}}, "Si_O_Si_bridges": 41, "oxygens_on_one_Si": 14, "O_O_bonds": 0}, "structure_from_the_learned_potentials": {"cell_angstrom": [10.5, 10.5, 32.0], "elements": "Si O O Si O O Si O O O O O O O O O O O Si Si O Si O O O O Si Si O O Si O O Si Si O Si O Si Si O O O O Si Si O O O O O O O Si Si O O O Si Si Si O O Si O O O Si O O O Si O Hf Hf O Hf O O O Hf O O Hf O O O O O O Hf Hf Hf O O O O Hf O Hf Hf O O Hf Hf O O Hf O Hf Hf O Hf O Hf O Hf O O O O O Hf O O Hf O O O Hf O O O O O O O O O O O Hf O Hf O W O O O Yb O O W O Yb Yb Yb O O O O O O O Yb O W O O O O O W O Yb O O O O O W W O", "tags": "110110010111001001101111011001000100010100000111100100100011011010001010111222122112212221121211222211121221122221121111221122121121211221221112111111111111111111111111111111111111111", "positions_angstrom": [[3.727, 9.545, 11.706], [3.551, 6.594, 10.03], [6.627, 9.704, 5.605], [1.214, 0.458, 11.422], [7.874, 8.713, 12.825], [6.718, 4.893, 7.799], [4.509, 2.993, 8.512], [5.893, 2.891, 9.339], [7.6, 8.615, 7.897], [0.794, 3.763, 13.355], [6.046, 6.904, 12.748], [8.151, 10.308, 10.133], [5.556, 5.339, 5.462], [1.045, 4.351, 6.123], [4.045, 9.86, 10.137], [8.348, 3.036, 8.462], [1.243, 9.675, 5.736], [7.486, 4.779, 10.326], [0.624, 4.862, 12.192], [0.204, 8.68, 6.512], [2.996, 8.131, 11.979], [8.92, 0.89, 11.079], [5.468, 3.826, 18.794], [1.094, 7.26, 10.24], [4.457, 6.346, 7.581], [0.971, 9.797, 10.328], [2.416, 6.929, 11.11], [7.862, 9.688, 6.682], [9.864, 2.401, 6.425], [0.274, 4.188, 10.774], [4.021, 10.445, 8.622], [7.293, 3.114, 6.014], [2.915, 6.08, 5.489], [0.493, 2.793, 9.977], [3.371, 5.82, 8.644], [4.822, 3.277, 6.933], [7.117, 3.914, 9.043], [9.517, 2.534, 14.993], [1.555, 5.878, 6.378], [6.198, 8.43, 13.122], [3.652, 4.265, 9.062], [3.831, 10.454, 5.501], [1.917, 5.953, 7.959], [3.85, 1.557, 8.711], [6.113, 4.17, 6.46], [6.166, 1.711, 16.462], [6.716, 7.989, 10.287], [9.826, 5.819, 12.659], [7.877, 1.664, 12.027], [1.891, 1.73, 6.354], [5.171, 9.845, 7.64], [1.602, 1.894, 10.768], [8.015, 0.734, 7.17], [0.844, 2.901, 6.859], [9.06, 5.538, 14.118], [9.223, 9.119, 6.004], [2.683, 10.059, 7.786], [0.941, 3.118, 8.472], [0.274, 8.506, 9.662], [7.825, 8.81, 9.525], [2.395, 0.167, 6.299], [1.972, 5.733, 12.094], [2.102, 4.675, 15.52], [8.362, 2.306, 6.991], [2.562, 0.08, 12.277], [4.749, 7.971, 5.582], [0.517, 7.113, 6.121], [4.431, 6.442, 5.967], [9.239, 8.034, 10.002], [0.293, 8.938, 8.12], [9.694, 1.853, 10.046], [5.069, 9.499, 6.041], [8.768, 7.647, 18.878], [8.791, 0.39, 21.162], [1.026, 2.093, 22.419], [3.566, 9.112, 24.719], [4.683, 7.364, 25.008], [6.048, 0.361, 26.48], [2.175, 7.355, 22.837], [3.564, 5.617, 24.719], [4.681, 0.362, 25.005], [7.399, 7.228, 22.172], [2.868, 4.45, 18.287], [7.347, 9.106, 26.108], [3.566, 2.115, 24.717], [10.156, 7.381, 22.82], [8.816, 5.61, 24.719], [6.092, 2.107, 24.521], [8.491, 0.356, 26.53], [7.532, 2.1, 20.897], [8.949, 7.506, 20.887], [2.098, 9.111, 26.112], [0.845, 5.712, 22.444], [3.242, 3.864, 26.531], [9.888, 5.652, 20.951], [7.455, 3.901, 22.665], [8.491, 3.855, 26.529], [4.681, 3.865, 25.005], [8.496, 7.358, 26.536], [7.343, 2.106, 26.106], [7.629, 9.358, 18.395], [7.393, 0.297, 22.645], [4.592, 0.383, 18.967], [2.095, 2.113, 26.107], [3.548, 7.301, 21.385], [0.799, 3.863, 26.481], [8.818, 9.106, 24.719], [1.046, 9.141, 22.392], [8.511, 8.765, 16.505], [9.935, 7.358, 25.011], [9.931, 3.858, 25.006], [0.846, 9.101, 24.528], [7.346, 5.607, 26.108], [10.159, 0.434, 22.871], [6.219, 9.098, 22.315], [3.247, 7.365, 26.538], [6.162, 2.031, 22.376], [4.953, 7.28, 22.912], [7.516, 9.255, 20.595], [4.83, 8.825, 20.927], [6.094, 9.104, 24.524], [6.054, 7.358, 26.482], [7.884, 2.406, 13.839], [2.317, 5.564, 21.007], [6.049, 3.861, 26.48], [2.095, 5.613, 26.111], [4.921, 0.351, 22.718], [0.842, 2.106, 24.523], [8.903, 0.4, 19.084], [8.856, 3.776, 21.15], [6.094, 5.608, 24.523], [10.156, 2.061, 20.885], [0.844, 5.607, 24.526], [10.252, 3.867, 22.805], [2.123, 0.439, 22.348], [3.242, 0.364, 26.53], [8.815, 2.106, 24.716], [6.318, 2.04, 14.875], [0.804, 7.358, 26.486], [0.8, 0.363, 26.481], [8.936, 3.523, 19.038], [6.294, 5.525, 22.344], [4.686, 5.459, 21.037], [9.932, 0.357, 25.006], [7.169, 2.766, 17.225], [7.194, 4.134, 18.554], [1.463, 1.591, 14.857], [10.468, 9.259, 14.625], [7.466, 5.5, 17.467], [4.672, 9.785, 17.238], [7.31, 5.006, 20.34], [6.64, 0.22, 16.931], [8.342, 9.096, 14.674], [8.335, 0.329, 14.513], [7.637, 6.501, 11.398], [9.172, 6.691, 16.988], [3.508, 0.07, 20.699], [3.424, 6.952, 16.965], [7.951, 4.436, 13.726], [2.382, 3.891, 23.007], [5.107, 9.516, 12.565], [0.719, 6.328, 17.522], [2.031, 1.119, 19.105], [4.573, 1.737, 16.739], [0.07, 1.711, 18.695], [0.669, 3.071, 17.009], [1.123, 10.39, 15.486], [10.208, 0.482, 12.104], [4.516, 2.478, 20.94], [0.281, 0.219, 16.958], [5.951, 8.487, 18.152], [10.071, 9.173, 21.005], [0.614, 3.337, 15.253], [6.44, 8.824, 14.742], [3.74, 2.335, 18.601], [4.912, 3.844, 22.904], [2.12, 3.02, 20.758], [2.661, 9.67, 15.93], [2.275, 8.776, 20.77], [10.0, 5.012, 15.351], [3.45, 3.996, 21.531], [2.316, 5.629, 17.09], [8.643, 6.972, 14.742]]}, "structure_after_r2SCAN": {"cell_angstrom": [10.5, 10.5, 32.0], "elements": "Si O O Si O O Si O O O O O O O O O O O Si Si O Si O O O O Si Si O O Si O O Si Si O Si O Si Si O O O O Si Si O O O O O O O Si Si O O O Si Si Si O O Si O O O Si O O O Si O Hf Hf O Hf O O O Hf O O Hf O O O O O O Hf Hf Hf O O O O Hf O Hf Hf O O Hf Hf O O Hf O Hf Hf O Hf O Hf O Hf O O O O O Hf O O Hf O O O Hf O O O O O O O O O O O Hf O Hf O W O O O Yb O O W O Yb Yb Yb O O O O O O O Yb O W O O O O O W O Yb O O O O O W W O", "tags": "110110010111001001101111011001000100010100000111100100100011011010001010111222122112212221121211222211121221122221121111221122121121211221221112111111111111111111111111111111111111111", "positions_angstrom": [[3.689, 9.546, 11.696], [3.519, 6.583, 10.039], [6.627, 9.704, 5.605], [1.191, 0.45, 11.422], [7.792, 8.686, 12.807], [6.718, 4.893, 7.799], [4.509, 2.993, 8.512], [5.889, 2.903, 9.347], [7.6, 8.615, 7.897], [0.778, 3.762, 13.416], [5.959, 6.871, 12.704], [8.151, 10.296, 10.142], [5.556, 5.339, 5.462], [1.045, 4.351, 6.123], [4.016, 9.849, 10.129], [8.348, 3.036, 8.462], [1.243, 9.675, 5.736], [7.503, 4.775, 10.322], [0.595, 4.847, 12.233], [0.204, 8.68, 6.512], [2.965, 8.129, 11.981], [8.904, 0.894, 11.083], [5.071, 3.819, 18.578], [1.07, 7.246, 10.248], [4.457, 6.346, 7.581], [0.943, 9.782, 10.34], [2.388, 6.918, 11.124], [7.862, 9.688, 6.682], [9.864, 2.401, 6.425], [0.271, 4.167, 10.811], [4.021, 10.445, 8.622], [7.293, 3.114, 6.014], [2.915, 6.08, 5.489], [0.487, 2.789, 9.978], [3.371, 5.82, 8.644], [4.822, 3.277, 6.933], [7.117, 3.914, 9.043], [9.383, 2.498, 14.923], [1.555, 5.878, 6.378], [6.117, 8.392, 13.099], [3.652, 4.265, 9.062], [3.831, 10.454, 5.501], [1.917, 5.953, 7.959], [3.85, 1.557, 8.711], [6.113, 4.17, 6.46], [5.91, 1.675, 16.378], [6.699, 7.983, 10.277], [9.778, 5.778, 12.701], [7.847, 1.67, 12.016], [1.891, 1.73, 6.354], [5.171, 9.845, 7.64], [1.591, 1.877, 10.757], [8.015, 0.734, 7.17], [0.844, 2.901, 6.859], [8.947, 5.507, 14.129], [9.223, 9.119, 6.004], [2.683, 10.059, 7.786], [0.941, 3.118, 8.472], [0.26, 8.494, 9.661], [7.816, 8.806, 9.524], [2.395, 0.167, 6.299], [1.932, 5.738, 12.128], [1.965, 4.619, 15.694], [8.362, 2.306, 6.991], [2.536, 0.077, 12.276], [4.749, 7.971, 5.582], [0.517, 7.113, 6.121], [4.431, 6.442, 5.967], [9.224, 8.022, 9.99], [0.293, 8.938, 8.12], [9.682, 1.852, 10.047], [5.069, 9.499, 6.041], [8.408, 7.647, 18.869], [8.231, 0.427, 21.111], [0.436, 2.135, 22.371], [2.936, 9.158, 24.621], [4.053, 7.409, 24.91], [5.418, 0.406, 26.382], [1.568, 7.397, 22.761], [2.934, 5.663, 24.622], [4.051, 0.408, 24.907], [6.787, 7.25, 22.101], [2.491, 4.396, 18.576], [6.717, 9.152, 26.011], [2.936, 2.16, 24.62], [9.553, 7.411, 22.754], [8.186, 5.655, 24.622], [5.462, 2.152, 24.424], [7.861, 0.402, 26.433], [6.969, 2.14, 20.83], [8.393, 7.538, 20.887], [1.468, 9.156, 26.015], [0.266, 5.742, 22.376], [2.612, 3.91, 26.434], [9.313, 5.678, 20.921], [6.834, 3.95, 22.568], [7.861, 3.901, 26.432], [4.051, 3.911, 24.908], [7.866, 7.404, 26.439], [6.713, 2.152, 26.008], [7.327, 9.359, 18.338], [6.776, 0.335, 22.546], [4.227, 0.413, 18.98], [1.465, 2.158, 26.01], [2.955, 7.346, 21.323], [0.169, 3.909, 26.384], [8.187, 9.152, 24.621], [0.48, 9.191, 22.328], [8.318, 8.766, 16.508], [9.305, 7.404, 24.913], [9.301, 3.904, 24.908], [0.216, 9.147, 24.431], [6.716, 5.653, 26.011], [9.554, 0.477, 22.809], [5.64, 9.123, 22.218], [2.617, 7.411, 26.441], [5.568, 2.068, 22.28], [4.345, 7.329, 22.836], [7.013, 9.264, 20.533], [4.267, 8.833, 20.846], [5.464, 9.15, 24.427], [5.424, 7.404, 26.384], [7.721, 2.379, 13.825], [1.713, 5.636, 20.923], [5.419, 3.907, 26.382], [1.465, 5.659, 26.014], [4.316, 0.406, 22.61], [0.212, 2.152, 24.426], [8.498, 0.424, 19.06], [8.287, 3.81, 21.097], [5.463, 5.654, 24.426], [9.573, 2.081, 20.859], [0.214, 5.652, 24.428], [9.641, 3.898, 22.741], [1.521, 0.485, 22.26], [2.611, 0.41, 26.432], [8.185, 2.151, 24.618], [6.121, 1.969, 14.792], [0.174, 7.403, 26.389], [0.17, 0.408, 26.383], [8.519, 3.563, 19.004], [5.676, 5.565, 22.268], [4.102, 5.519, 20.95], [9.301, 0.403, 24.909], [6.884, 2.766, 17.123], [6.802, 4.178, 18.429], [1.348, 1.56, 14.941], [10.302, 9.22, 14.623], [7.127, 5.538, 17.321], [4.383, 9.789, 17.268], [6.791, 5.035, 20.212], [6.374, 0.199, 16.906], [8.233, 9.065, 14.666], [8.177, 0.313, 14.51], [7.588, 6.495, 11.396], [8.895, 6.674, 17.036], [2.956, 0.105, 20.63], [3.16, 6.859, 17.235], [7.841, 4.41, 13.719], [1.776, 3.962, 22.919], [5.072, 9.514, 12.544], [0.415, 6.297, 17.624], [1.673, 1.167, 19.098], [4.314, 1.675, 16.658], [-0.317, 1.763, 18.734], [0.404, 3.046, 17.056], [0.913, 10.372, 15.55], [10.188, 0.487, 12.112], [3.924, 2.538, 20.798], [0.014, 0.213, 16.996], [5.667, 8.47, 18.1], [9.511, 9.206, 20.983], [0.464, 3.32, 15.285], [6.331, 8.737, 14.719], [3.424, 2.306, 18.488], [4.282, 3.876, 22.796], [1.43, 3.055, 20.714], [2.417, 9.592, 16.038], [1.71, 8.828, 20.717], [9.866, 4.972, 15.376], [2.826, 4.035, 21.387], [2.023, 5.553, 17.301], [8.538, 6.945, 14.754]]}, "run_times": ["melt and quench of 2 cells with the learned potential PET-MAD, 64 runs (183 atoms): 2,363 to 5,221 s each on 4 vCPUs (AMD EPYC, Intel Xeon).", "r²SCAN relaxation in VASP, 128 runs (183 atoms): 1,918 to 6,652 s each on 16 vCPUs (AMD EPYC, Intel Xeon).", "HSE06 single point in VASP, 4 runs (183 atoms): 1,917 to 3,871 s each on 16 vCPUs (AMD EPYC)."]}